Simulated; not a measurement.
{"formula": "ZnAlON", "space_group": "Pca2_1", "property": "refractive index and optical absorption", "method": {"name": "r²SCAN by independent particles, moved to HSE06's gap, without excitons, local fields, phonons or spin–orbit coupling", "program": "dft", "known_error": "In our tests on 54 crystals with direct gaps over 1.2 eV, it missed the refractive index measured below the gap by 3% on average, while Abbe numbers were about a quarter too high, and absorption near the edge was often only half the measured."}, "notes": ["The onsets share the error of HSE06's gap. In our tests on 150 semiconductors to which it gave 1 to 4 eV, HSE06 missed the measured gap by 0.3 eV on average, and was up to about 1 eV too narrow in ionic ones.", "Coordinates of k are in the reciprocal axes of the conventional cell.", "The remaining notes are on the crystal's structure and ground state.", "The gap in r²SCAN is typically 20 to 30% too narrow, by our tests."], "values": {"refractive_index_at_long_wavelengths": 1.99, "electronic_permittivity": 3.96, "refractive_index_at_589_nm": 2.07, "refractive_index_at_589_nm_by_polarisation": {"along a": 2.11, "along b": 1.97, "along c": 2.12}, "birefringence_at_long_wavelengths": 0.11, "birefringence_at_589_nm": 0.152, "abbe_number": null, "onset_of_direct_absorption_at_1_per_μm_eV": 2.76, "onset_above_band_gap_eV": 0.04, "onset_of_direct_absorption_at_10_per_μm_eV": 3.98, "direct_absorption_at_589_nm_per_μm": 0, "efficiency_of_an_ideal_solar_cell_0.5_μm_thick_by_direct_absorption_percent": 7.5}, "structure": {"cell": {"a": 5.38, "b": 7.073, "c": 5.049}, "sites": [["Zn", "4a", 0.1588, 0.0651, 0], ["Al", "4a", 0.0774, 0.6168, 0.1065], ["O", "4a", 0.1296, 0.5533, 0.7621], ["N", "4a", 0.0265, 0.1465, 0.6612]], "relaxed_in": "r²SCAN", "starting_structure": "a calculated one from the Open Quantum Materials Database"}, "ground_state": {"method": "r²SCAN", "program": "dft", "energy_above_hull_meV_per_atom": 65, "magnetic_order": "none"}, "notes_on_the_results": {"notes": ["Every transition is moved up by 0.87 eV, which makes the least direct gap 2.74 eV, as in HSE06. That is also its band gap, to within 0.02 eV.", "The transition across r²SCAN's least direct gap, at a point near k = (0.02, 0.01, 0), is allowed: its Kane energy 2|p|²/m is 1.43 eV, as a mean over polarisations (2.5 along a, 0.00 along b and 1.8 along c). Another strong transition lies only 0.05 eV higher, and isn't counted.", "Some polarisation reaches 1 per μm at 2.74 eV, and at 3.45 eV all of them do, a spread of 0.71 eV. By axis, it is first reached at 2.74 eV along a, 3.45 eV along b and 2.75 eV along c.", "Up to 10 eV, the mean ε₂, smoothed, has peaks of 3.9 at 6.8 eV, 3.8 at 7.6 eV and 4.2 at 9.5 eV.", "The mean index rises by 0.0829 from 656 to 486 nm, for an Abbe number of 12.9, which doesn't count, since the crystal absorbs at or near those wavelengths.", "Sunlight (AM1.5G) offers 3.8 mA/cm² above the band gap of 2.72 eV, of which a film 500 nm thick on a mirror, with no reflection at its front, absorbs 3.4. With only the radiative loss of a perfect absorber with that gap, a film's efficiency would be 7.5%.", "The remaining notes are on the crystal's structure and ground state.", "The crystal lies 65 meV per atom above another structure of this formula, one from OQMD in space group Pmc2_1."]}, "run_times": {"this_property": ["HSE06 single point with band energies (16 atoms, 54 k-points, bands at 6 k-points): 41 s on 16 vCPUs (AMD EPYC).", "r²SCAN single point with independent-particle optics, 2 runs (16 atoms, 96 k-points): 21 s (1 k-point for the optics, 23 empty bands) and 4.3 min (44 empty bands) on 4 vCPUs (AMD EPYC).", "Together these used 30 vCPU-minutes."]}}